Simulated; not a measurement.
{"material": "amorphous Sb₂₇Ge₁₉Se₅₄", "nominal_atomic_percent": {"Ge": 19.0, "Sb": 27.0, "Se": 54.0}, "how_its_cells_were_made": "A learned potential (a NEP) cooled 6 melts of about 100 atoms (starting temperature 1200 K) at 0.7 K/ps, under 0.3 GPa, and another, PET-MAD, annealed them. VASP, in r²SCAN+rVV10 without spin, then relaxed each glass's atoms and volume at 0 K. The melts were cooled under a load, which was chosen to bring six trial glasses near their measured densities. So fast a quench leaves more disorder than a real glass has, and the composition may really crystallise or unmix.", "cell": "Number 6 of 6. One cell's values scatter about the glass's.", "atoms_in_the_cell": {"Ge": 19, "Sb": 28, "Se": 55}, "structure": {"method": "A learned potential's quench, last relaxed in r²SCAN+rVV10 by our DFT code.", "cubic_cell_side_angstrom": 14.295, "positions_angstrom": {"Ge": [[12.95, 0.47, 13.59], [11.84, 3.54, 12.01], [0.53, 5.67, 6.64], [14.03, 1.94, 4.45], [12.88, 10.12, 3.6], [5.16, 5.61, 2.17], [4.46, 12.06, 9.48], [11.98, 3.83, 7.17], [13.38, 8.94, 0.56], [1.98, 0.54, 1.26], [3.41, 3.69, 13.76], [4.33, 7.07, 14.09], [8.17, 6.06, 13.47], [0.89, 10.78, 9.78], [5.1, 9.37, 2.72], [3.74, 5.41, 5.62], [0.57, 4.71, 12.32], [3.32, 8.19, 11.92], [2.76, 8.42, 5.33]], "Sb": [[12.59, 7.69, 4.78], [1.04, 11.89, 5.97], [10.41, 0.73, 5.06], [7.44, 13.05, 11.53], [8.89, 3.82, 9.26], [7.25, 9.21, 11.54], [8.82, 12.59, 7.19], [1.01, 11.24, 12.45], [7.92, 6.55, 8.86], [3.06, 1.17, 4.71], [3.68, 1.16, 9.01], [9.25, 8.79, 2.4], [8.82, 13.9, 2.84], [6.9, 10.08, 5.79], [7.06, 2.41, 0.6], [9.13, 3.03, 12.13], [8.76, 3.04, 4.67], [6.71, 1.83, 6.34], [10.59, 8.18, 6.87], [11.28, 9.86, 11.49], [13.66, 2.56, 10.17], [9.86, 0.36, 11.29], [11.46, 5.65, 1.12], [10.53, 13.75, 13.94], [3.99, 0.25, 12.58], [12.22, 10.39, 7.79], [4.73, 11.91, 0.37], [4.13, 4.78, 10.25]], "Se": [[6.75, 1.17, 2.98], [12.54, 5.82, 12.47], [2.29, 2.27, 12.22], [9.23, 7.51, 10.89], [13.62, 6.75, 1.82], [2.04, 6.26, 10.77], [0.69, 9.2, 6.27], [2.4, 6.55, 3.9], [3.51, 9.19, 1.03], [3.82, 10.38, 4.51], [6.72, 8.07, 13.86], [9.51, 9.94, 5.22], [6.48, 3.65, 8.21], [2.4, 3.99, 6.98], [0.85, 0.75, 6.19], [10.37, 6.71, 3.56], [12.01, 1.73, 8.21], [0.52, 10.04, 2.27], [5.75, 1.08, 10.82], [4.37, 2.56, 1.27], [9.9, 4.69, 6.42], [3.01, 10.13, 8.92], [14.2, 13.57, 0.9], [5.28, 4.63, 12.63], [4.8, 10.96, 12.27], [13.25, 4.14, 5.12], [13.53, 0.18, 11.27], [2.59, 13.58, 10.52], [8.18, 0.55, 8.24], [9.79, 1.48, 1.13], [12.76, 11.51, 12.93], [1.47, 2.61, 2.97], [6.6, 11.06, 1.98], [5.4, 4.14, 4.61], [12.17, 1.22, 3.2], [11.16, 10.55, 1.98], [0.99, 8.69, 12.85], [13.51, 8.99, 9.59], [6.78, 13.7, 13.96], [1.77, 5.24, 0.15], [10.71, 11.54, 9.59], [12.99, 12.15, 4.87], [10.1, 7.6, 0.03], [13.06, 5.4, 8.53], [2.8, 13.43, 3.17], [4.22, 13.71, 7.27], [0.13, 12.57, 8.37], [12.95, 2.8, 14.03], [4.15, 7.38, 6.94], [6.3, 7.49, 3.43], [7.24, 10.7, 8.28], [8.98, 10.87, 12.75], [5.59, 6.97, 10.0], [7.58, 4.91, 1.49], [7.09, 12.65, 5.18]]}}, "density": {"method": "The volume that VASP's r²SCAN+rVV10 gave after the learned potential's quench.", "known_error": "It was about 4% under the measured density in 32 chalcogenide glasses and films.", "g_per_cm3": 5.19}, "thermal_conductivity": {"method": "Calculated by the harmonic theory of Allen and Feldman, in r²SCAN+rVV10 without spin, by our plane-wave PAW DFT code. That relaxed the cell's atoms again at its volume, to 0.003 eV/Å, and found its force constants by perturbation theory, at 300 eV and Γ. They were interpolated to 4×4×4 wavevectors, with the long-ranged forces of the Born charges. A mode's diffusivity sums its couplings to the others by the heat flux, and we gave that sum's delta function a Gaussian's standard deviation of 0.35 meV, which is four spacings of the lower half of the modes. The modes have Bose–Einstein statistics, and the structure is frozen at every temperature. Anharmonicity, the long free paths of sound waves, any electrons' heat and a film's interfaces are left out.", "known_error": "It usually reads low, and it failed its check on changes. For about 35 chalcogenide glasses and films at room temperature, it gave a median of about 0.75 of the measured value, and 0.6 to 1.15 for eight in ten. Most bulk selenides read about 0.7, as did Ge₂Sb₂Te₅, the best-measured film, while one laboratory's films and two Te-rich glasses mostly read high. It followed the changes among bulk Ge–Ga–Se glasses, but among like tellurides it did worse than assuming none. Other temperatures are unchecked, and many such glasses soften or crystallise below 600 K.", "at_300_k_w_per_m_k": 0.176, "along_x_y_and_z_at_300_k_w_per_m_k": [0.185, 0.166, 0.178], "by_temperature_w_per_m_k": {"100 K": 0.159, "150 K": 0.169, "200 K": 0.173, "250 K": 0.175, "300 K": 0.176, "400 K": 0.177, "500 K": 0.178, "600 K": 0.178}}, "dielectric_response": {"method": "Perturbation theory in r²SCAN+rVV10 by our DFT code, on one shifted k-point, with the ions' part from the harmonic modes at Γ. One soft mode can dominate that part in a cell.", "known_error": "These weren't checked against measurements, and defect levels in a quenched cell's gap can inflate them. In 99 chalcogenide cells the electronic constant was a median 6% above that of a method in VASP, and the static one 9%. In this cell, the program warned that the k-points may be too few for this response.", "electronic_dielectric_constant": 13.1, "static_dielectric_constant": 35.4, "mean_born_charges_e": {"Ge": 2.34, "Sb": 2.53, "Se": -2.1}}, "run_times": ["r²SCAN+rVV10 relaxation, perturbation theory with a field and Allen–Feldman sums in our DFT code (102 atoms): 1,065 s on 16 vCPUs (AMD EPYC)."]}